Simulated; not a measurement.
{"property": "XPS core-level shifts at a defect", "host": "rhombohedral LaAlO₃", "formula": "LaAlO3", "space_group": "R-3c", "defect": "Mg on a site of Al next to a vacancy of O", "symbol": "Mg_Al–v_O(+1)", "charge": 1, "series": ["Core-level shifts of Mg in rhombohedral LaAlO₃", "Core-level shifts of the host's atoms around a guest on a site of Al next to a vacancy of O in rhombohedral LaAlO₃"], "method": "Every value is calculated by DFT, and not measured, in the plane-wave PAW program VASP 6.6.1. The cell has 160 sites, on a lattice from r²SCAN in our DFT code, with one mean-value k-point, a cutoff of 410 eV and the PAW files Al_GW, La, Mg_GW and O. The start is the lowest state of this charge in an earlier search of many sites, shapes and spins, in r²SCAN and HSE06. Its relaxation is in the meta-GGA r²SCAN, as a closed shell. That state's bonds, charges and core levels are used to choose at most three atoms, within 5.5 Å of the defect. On that structure, r²SCAN, the screened hybrid HSE06 and the GGA PBEsol give each one's binding energy as the difference of two total energies (ΔSCF), without and with a whole core hole. Its electron leaves the cell, the valence electrons relax, and the atoms and the other core electrons are held. The hole has no spin, and there is no spin–orbit coupling. Such an energy holds a constant of the PAW file, so only its shift is given, from a reference in the same supercell. Our own code aligns each cell with the perfect one by its far atoms' core levels, and takes out the potential of a charged defect's images, as Kumagai and Oba's point charges (Phys. Rev. B 89, 195205) in the crystal's calculated static permittivity. Bader charges are from critic2, with the smooth valence density summed in the whole density's basins, so they can differ from all-electron ones. The warm-ups start from neutral atoms' density, which in a charged cell draws a harmless warning from VASP's mixer (BRMIX).", "definitions": "A positive shift is to a higher binding energy. It's that between two peaks of one sample, with one Fermi level, in the limit of few defects. A defect that moves the Fermi level also moves all the peaks together, which isn't counted. A charged defect's own potential is counted, with no screening by free carriers or by a nearby defect of the other sign. The initial-state part is from the Kohn–Sham core level in the ground state, and the screening part is the rest, which is negative where the electrons screen the hole better than at the reference. The final state is the one that an SCF with a closed shell reached, and there are no satellites, widths or intensities. Few atoms lie beside a dilute defect, so a shift doesn't show that its peak could be seen. A small v is a vacancy.", "lab_check": "This method missed its lab check, whose mark was a mean miss of 25%. On 36 shifts of a host's atom with one or two known bonds changed, r²SCAN's mean miss was 0.63 eV, or 56% of the measured shifts' mean size (59% in HSE06 and 52% in PBEsol). Of the 34 that were measured at 0.3 eV or more, it gave 33 the right sign and 1 almost no shift, but it gave the smaller shift of Si–H in silicon the wrong sign. All are lines of O, C, Si, Ge or As, so no metal's line was checked, and none was measured at a lone defect in a bulk crystal. They are of the same bond at a surface, at an interface or in a film, where its strain, screening and charge differ. Our shift was too large in 13 of the 14 where our defect was charged (mostly O–H), and too small in 15 of the 22 where it was neutral. On 6 shifts between two forms of a guest, mostly in heavily doped or implanted samples, r²SCAN's mean miss was 2.55 eV (89%), with every sign right. Most of that miss is from two shifts in SiO₂ between forms of opposite charge, which it made about 2.5 times too large.", "known_error": "In our tests in r²SCAN, a cell about twice as large moved 35 shifts at 16 charged defects by a mean 0.02 eV (1.5% of their mean size) and at most 0.08, and 12 shifts at 6 neutral ones by a mean 0.04 eV (6%) and at most 0.15, at a deep defect in silicon. A cutoff of 600 eV with harder PAW files for the light elements moved 20 shifts by a mean 0.01 eV (0.7%). Like atoms' core levels in the perfect cells differ by up to 0.04 eV, and mostly by under 0.01, so a shift of under 0.1 eV means little. Searching 61 defects again, with three times the random moves, found a lower state at 7 of their 183 stable charges (4%).", "notes": ["In our test on one pair of gas molecules, the frozen core of this PAW file for Mg made the Mg 2p shift 13% larger than all-electron ΔSCF's in PySCF.", "In our tests on a few gas molecules, the frozen core of this PAW file for Al put two Al 2p shifts a mean 0.15 eV (12%) off all-electron ΔSCF's in PySCF."], "lines": [{"line": "Mg 2p", "atom": "Mg1", "which": "the defect's own Mg", "neighbours_in_r²SCAN": "5 O at 1.90 to 1.97 Å", "Bader_charge_in_r²SCAN_e": 1.64, "against": "the line of Mg_Al(-1) in the same crystal", "shift_eV": {"r²SCAN": 0.63, "HSE06": 0.67, "PBEsol": 0.61}, "agreement_between_methods": "The three methods agree on the sign. They span 0.06 eV, or 9% of their mean size.", "parts_in_r²SCAN_eV": {"initial_state": 0.66, "screening": -0.03}, "alignment_and_images_included_in_r²SCAN_eV": 0.23, "reference_sites_in_r²SCAN": [{"neighbours": "6 O at 2.00 Å", "Bader_charge_e": 1.66}]}, {"line": "O 1s", "atom": "O2", "which": "the O whose bonds the defect changes most, or one of several such, which is on or near a site of its own, 1.9 Å from the nearest part of the defect", "neighbours_in_r²SCAN": "1 Al at 1.83 Å, 1 Mg at 1.90 Å and 4 La at 2.51 to 2.86 Å", "Bader_charge_in_r²SCAN_e": -1.52, "against": "the line of O in the perfect crystal", "shift_eV": {"r²SCAN": -0.09, "HSE06": -0.08, "PBEsol": -0.09}, "agreement_between_methods": "The three methods agree that it's within 0.1 eV of zero. They span 0.01 eV.", "parts_in_r²SCAN_eV": {"initial_state": -0.1, "screening": 0.01}, "alignment_and_images_included_in_r²SCAN_eV": 0.07, "reference_sites_in_r²SCAN": [{"neighbours": "2 Al at 1.90 Å and 4 La at 2.52 to 2.85 Å", "Bader_charge_e": -1.55}]}, {"line": "Al 2p", "atom": "Al7", "which": "the Al whose bonds the defect changes most, or one of several such, which is on or near a site of its own, 2.1 Å from the nearest part of the defect", "neighbours_in_r²SCAN": "5 O at 1.77 to 1.87 Å", "Bader_charge_in_r²SCAN_e": 2.48, "against": "the line of Al in the perfect crystal", "shift_eV": {"r²SCAN": 0.24, "HSE06": 0.28, "PBEsol": 0.24}, "agreement_between_methods": "The three methods agree on the sign. They span 0.04 eV, or 16% of their mean size.", "parts_in_r²SCAN_eV": {"initial_state": 0.27, "screening": -0.03}, "alignment_and_images_included_in_r²SCAN_eV": 0.06, "reference_sites_in_r²SCAN": [{"neighbours": "6 O at 1.90 Å", "Bader_charge_e": 2.52}]}], "structure_in_r²SCAN": {"shape": "One Mg lies on a 6-fold site of Al, with 5 O at 1.90 to 1.97 Å. A 6-fold site of O is empty, 2.01 Å from the Mg.", "largest_force_eV_per_Å": 0.03, "triplet_above_the_closed_shell_at_this_structure_and_k_point_eV": 3.61, "nearest_and_most_shifted_atoms": {"columns": "atom, x, y and z (Å from the defect's middle), Bader charge (e), and initial-state shift (eV; Al 2p, La 3d, Mg 2p and O 1s) from its own site in the perfect crystal, or for one of the defect's own atoms from its reference", "rows": ["Mg1 -0.661 -0.487 0.575 +1.64 +0.66", "O2 -1.923 -1.401 1.669 -1.52 -0.10", "O3 -0.328 -1.977 -0.665 -1.52 -0.07", "O4 0.958 -0.985 1.579 -1.52 -0.04", "O5 -1.952 0.253 -0.715 -1.53 -0.01", "O6 -0.682 1.256 1.497 -1.53 +0.02", "Al7 2.213 1.165 -1.756 +2.48 +0.27", "O8 0.732 1.946 -2.580 -1.57 +0.47", "O9 2.143 2.543 -0.499 -1.57 +0.45", "O10 1.814 -0.424 -2.644 -1.57 +0.41", "O11 3.219 0.180 -0.539 -1.57 +0.39", "La12 -0.670 2.769 -0.556 +2.13 +0.12", "La13 -0.679 -0.451 -2.833 +2.14 -0.01", "La14 2.126 1.160 1.714 +2.13 -0.05", "La15 2.116 -2.067 -0.563 +2.14 -0.12", "La16 -3.275 -1.966 -0.571 +2.15 +0.23", "La17 -3.273 1.124 1.605 +2.15 +0.26", "O18 3.522 1.770 -2.783 -1.58 +0.49"]}, "references": {"Mg_Al(-1)": "One Mg lies on a 6-fold site of Al, with 6 O at 2.00 Å."}, "primitive_cell_Å": ["-2.6844 1.5498 4.3704", "-2.6844 -1.5498 -4.3704", "0.0000 -3.0997 4.3704"], "supercell_matrix": [[-1, 1, -1], [-1, 1, 3], [3, 1, -1]], "nearest_image_Å": 13.1}, "run_times": ["r²SCAN relaxation in VASP, with core levels and a triplet's single point, 2 runs (159 to 160 atoms): 1,585 to 1,692 s each on 16 vCPUs (AMD EPYC).", "r²SCAN relaxation of the perfect cell in VASP, with core levels (160 atoms): 335 s on 16 vCPUs (Intel Xeon).", "r²SCAN single point in VASP, and its Bader charges in critic2, 3 runs (159 to 160 atoms): 338 to 620 s each on 16 vCPUs (AMD EPYC, Intel Xeon).", "r²SCAN single points without a core hole and with each, in VASP, from a semilocal warm-up, 4 runs (159 to 160 atoms): 584 to 3,167 s each on 16 vCPUs (AMD EPYC, Intel Xeon).", "HSE06 single point without a core hole, in VASP, from a semilocal warm-up, 3 runs (159 to 160 atoms): 1,939 to 3,050 s each on 16 vCPUs (AMD EPYC).", "HSE06 single point with a core hole, in VASP, from a semilocal warm-up, 6 runs (159 to 160 atoms): 1,308 to 4,769 s each on 16 vCPUs (AMD EPYC, Intel Xeon).", "PBEsol single points without a core hole and with each, in VASP, from a semilocal warm-up, 4 runs (159 to 160 atoms): 439 to 694 s each on 16 vCPUs (AMD EPYC, Intel Xeon).", "PBEsol single point without a core hole, in VASP, from a semilocal warm-up (160 atoms): 353 s on 16 vCPUs (AMD EPYC)."]}